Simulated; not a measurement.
{"property": "adsorption energy", "adsorbate": "NiCp2", "adsorbate_name": "bis(cyclopentadienyl)nickel", "adsorbate_formula": "C10H10Ni", "surface": "bare anatase TiO₂(101)", "series": ["Adsorption of the compounds MCp2 on bare anatase TiO₂(101), changing the central atom M", "Adsorption of NiCp2 on bare oxides, changing the oxide"], "definition": "The energy of the slab with one adsorbate, less those of the relaxed clean slab and the free adsorbate, so that a negative one means binding. It has no zero-point, thermal or spin–orbit term.", "method": "Plane-wave PAW DFT, with a dipole correction and Gaussian smearing of 0.01 eV, extrapolated to none. r²SCAN+rVV10 relaxed the slabs at a cutoff of 570 eV with the Γ point. rev-vdW-DF2, RPBE-D3 and HSE06-D3 are self-consistent single points on those structures, at 510 eV. D3 is the dftd3 library's, with zero damping for RPBE and Becke–Johnson damping for HSE06. The free adsorbate is in a box, at Γ, relaxed from a conformer that the learned potential OrbMol chose. The DFT code's cutoffs are the middle of a smooth edge, and its single points have its search for lower electronic states. Its runs with the adsorbate are spin-polarised, with a free moment. This state may have a partly filled band, so it and the clean slab also had single points with a Γ-centred 3×3 mesh. Those move its energy in r²SCAN+rVV10 only by 0.00 eV, and the first mesh's values are kept.", "slab": "The slab was cut from the bulk crystal, with 4 corrugated layers, of which the lowest is held. Its back is bare and relaxed. Its cell has 96 O and 48 Ti, and one adsorbate on one side, which is 0.86 per nm².", "search": "The learned potential PET-MAD with D3 and another learned potential proposed poses from 240 starts and 48 further moves. DFT took a few steps in 14 trials, and went on to relax 4. The search was for the whole molecule, and didn't look for its reactions, whose products may lie much lower. A further search with PET-MAD, from 80 more starts, let the molecule's ligands slip on its metal, and DFT's trials include its best whole poses. Starts were put in contact, so a barrier may lie between the gas and a structure here.", "known_errors": "Against 25 measured energies of small molecules on bare MgO, TiO₂ and ZnO, r²SCAN+rVV10 passed our check. It missed them by 0.12 eV on average (20% of their mean), always binding too strongly, and changes between like cases by 0.08 eV (23%). The other methods' errors in the energies were 9% in rev-vdW-DF2, 17% in RPBE-D3, 24% in HSE06-D3 and 19% in ωB97M-V. None of those adsorbates had Ni, so this case counts as unchecked. In 76 adsorptions of molecules on silicon and, less often, its oxide and nitride, mostly weak ones, the mean differences from our values corrected to CCSD(T) were 8% (0.05 eV) for r²SCAN+rVV10, 10% for rev-vdW-DF2, 12% for ωB97M-V, 15% for RPBE-D3 and 17% for HSE06-D3. In 70 random cases, two searches that were at least as thorough as this one differed by over 0.05 eV in five (by up to 1.2 eV, or about 50%), and in a sixth only one of them found a minimum with the molecule whole. So a lower structure is missed in a few per cent or more. In 25 cases, 1.3 to 2 times the area moved the energy by 0.02 eV on average (1%), and 0.19 at most. In 27 cases on nine crystalline faces, a slab half as thick again moved it by 0.01 eV on average (1%) and 0.08 at most, but on rutile TiO₂(110) the thickness moved it by up to 0.3 eV (12%).", "doubts": ["Some of these results are doubtful; see the notes after them."], "adsorption_energy_eV": {"r²SCAN+rVV10": -0.76, "rev-vdW-DF2": -0.66, "RPBE-D3": -0.7, "HSE06-D3": -0.82}, "agreement": "The 4 functionals agree on the sign. They span 0.16 eV, or 21% of r²SCAN+rVV10's value.", "log10_of_the_desorption_rate_per_s": {"about": "Only an estimate, which takes the binding energy for the barrier. Its prefactor of 1e16 per second is assumed, and could be off by two or three powers of ten. Each 0.1 eV of error in the energy is about another, and r²SCAN+rVV10 mostly binds too strongly, so the true rate is probably higher, and may lie outside the range. A reaction may come first.", "150 °C": {"r²SCAN+rVV10": 7, "range_over_the_functionals": [6, 8]}, "300 °C": {"r²SCAN+rVV10": 9, "range_over_the_functionals": [9, 10]}}, "in_r²SCAN+rVV10": {"geometry": {"about": "A bond here is a distance within 0.4 Å of the sum of two covalent radii, or 0.3 Å with H.", "binding": "1 of its C is bonded to 1 Ti of the surface.", "bonds_to_the_surface": {"adsorbate C (which had bonds to 2 C, 1 H and 1 Ni) to surface Ti (which had bonds to 5 O)": {"ang": [2.72], "bond_index_ICOBI": [0.09]}}, "height_of_its_lowest_C_over_the_outermost_O_ang": 1.71, "its_most_changed_bonds_free_and_adsorbed_ang": {"Ni–C": [[2.168, 2.147], [2.168, 2.149], [2.168, 2.154], [2.168, 2.182]], "C–C": [[1.421, 1.432], [1.421, 1.43], [1.421, 1.413], [1.421, 1.414]]}, "largest_move_in_the_slab_but_for_H_ang": {"Ti": 0.11}, "shortest_distance_to_its_periodic_images_ang": 4.94}, "parts_of_the_energy_eV": {"straining_the_slab": 0.11, "straining_the_adsorbate": 0.04, "between_its_periodic_images_without_the_slab": -0.01, "joining_the_two_in_those_shapes": -0.9}, "rVV10's_term_within_the_whole_eV": -0.39, "bader_charges_e": {"net_on_the_adsorbate's_atoms": 0.12, "at_its_closest_bonds_before_and_after": {"adsorbate C (which had bonds to 2 C, 1 H and 1 Ni)": [-0.12, -0.24], "surface Ti (which had bonds to 5 O)": [2.29, 2.29]}}, "dipole_of_the_free_adsorbate_debye": 0.0, "shift_of_the_vacuum_level_on_adsorption_eV": -0.82, "moments_muB": {"free_adsorbate": 2.0, "clean_slab": 0.0, "slab_with_the_adsorbate": 2.0, "of_which_on_the_adsorbate_by_hirshfeld": 1.89}, "other_relaxed_structures": [{"binding": "Its C is near enough to the surface's Ti for a long or partial bond.", "closest_bonds": ["adsorbate C (which had bonds to 2 C, 1 H and 1 Ni) to surface Ti (which had bonds to 5 O), 2.79 Å"], "energy_from_the_same_zero_eV": -0.76}], "structure": {"about": "In Å, from the slab's nearest atom, with z along the outward normal.", "cell_ang": [[11.325, 0.0, 0.0], [0.0, 10.247, 0.0], [0.0, 0.0, 34.0]], "adsorbate": ["Ni 1.82 2.29 3.91", "C 0.75 0.59 4.66", "C 2.14 0.33 4.71", "C 2.74 1.28 5.58", "C 1.71 2.14 6.06", "C 0.48 1.71 5.50", "H 0.02 0.05 4.07", "H 2.67 -0.45 4.17", "H 3.79 1.36 5.81", "H 1.84 2.98 6.73", "H -0.48 2.16 5.65", "C 1.61 4.26 3.06", "C 0.86 3.34 2.28", "C 1.77 2.38 1.73", "C 3.08 2.71 2.20", "C 2.98 3.87 3.01", "H 1.21 5.11 3.58", "H -0.21 3.36 2.13", "H 1.50 1.47 1.22", "H 3.97 2.15 1.99", "H 3.80 4.38 3.49"], "nearest_atoms_of_the_slab": ["O 0.00 0.00 0.00", "O 1.88 1.56 -1.41", "Ti 1.88 3.50 -0.75", "O 3.79 3.01 -0.69", "O -0.03 3.00 -0.67", "O 3.76 0.00 0.00", "O 1.91 5.14 0.05", "Ti -0.01 1.17 -1.43", "O -1.89 5.10 0.02", "Ti -1.91 3.50 -0.88", "Ti 3.76 1.17 -1.43", "Ti 5.66 3.51 -0.88", "O 5.66 1.54 -1.41"]}}, "orbital_levels_from_the_vacuum_eV": {"about": "A thin slab's edges differ from a thick crystal's, and may be those of either face. An empty level within 1.2 eV of the vacuum is left out.", "r²SCAN+rVV10": {"clean_slab_over_the_whole_zone": {"highest_filled": -7.73, "lowest_empty": -4.96}, "free_adsorbate": {"highest_filled": -4.05, "lowest_empty": -2.15}, "clean_slab_on_the_mesh": {"highest_filled": -7.85, "lowest_empty": -4.96}, "with_the_adsorbate_on_the_mesh": {"highest_filled": -4.24, "lowest_empty": -4.15, "shares_of_those_on_the_adsorbate": [0.94, 0.03]}}, "HSE06": {"clean_slab_over_the_whole_zone": {"highest_filled": -8.46, "lowest_empty": -4.55}, "free_adsorbate": {"highest_filled": -4.79, "lowest_empty": -1.28}, "clean_slab_on_the_mesh": {"highest_filled": -8.58, "lowest_empty": -4.55}, "with_the_adsorbate_on_the_mesh": {"highest_filled": -4.98, "lowest_empty": -3.97, "shares_of_those_on_the_adsorbate": [0.98, 0.0]}}}, "notes_on_the_results": {"doubts": ["With the adsorbate the slab has little or no gap in r²SCAN+rVV10, so the energy may depend more than usual on the cell, the mesh and the functional."]}, "runs_below": "They are those on the slab with its adsorbate, and any that ran out of memory. The references' had like inputs, and are left out with their warnings. The first steps were stopped after six on purpose, which the DFT code can call a failure.", "run_times": ["relaxations with a learned potential, and not DFT (165 atoms): 51 s on one shared H100.", "search for poses with the learned potential PET-MAD-S 1.6.0 and D3, 2 runs (165 atoms): 1,447 to 2,388 s each on 16 vCPUs (AMD EPYC).", "r²SCAN+rVV10 first steps from several poses in the DFT code, 4 runs (165 atoms): 1,075 to 2,748 s each on 8 vCPUs (AMD EPYC, Intel Xeon).", "r²SCAN+rVV10 relaxation, 5 runs (165 atoms): 575 to 2,927 s each on 8 vCPUs (AMD EPYC, Intel Xeon).", "run in the DFT code that needed more memory: 653 s on 8 vCPUs (AMD EPYC).", "r²SCAN+rVV10 relaxation (165 atoms): 471 s on 16 vCPUs (AMD EPYC).", "r²SCAN+rVV10 single point, 2 runs (165 atoms): 916 to 1,307 s each on 8 vCPUs (AMD EPYC, Intel Xeon).", "rev-vdW-DF2 and RPBE single points (165 atoms): 289 s on 8 vCPUs (AMD EPYC).", "HSE06 single point (165 atoms): 700 s on 16 vCPUs (AMD EPYC).", "r²SCAN+rVV10 single point (165 atoms): 585 s on 32 vCPUs (AMD EPYC)."]}